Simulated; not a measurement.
{"formula": "ZrP2S7", "space_group": "Fddd", "property": "effective masses", "method": {"name": "r²SCAN+rVV10 without spin–orbit coupling or phonons, as the bare bands' conductivity masses, averaged over each edge's carriers at 300 K", "program": "The DFT code and BoltzTraP2 26.3.1", "known_error": "In our tests against HSE06 with spin–orbit coupling, r²SCAN's mean masses were 8% off for the electrons of 12 semiconductors and 13% off for the holes of nine, which were mostly too light."}, "notes": ["A carrier's mass is the harmonic mean over directions.", "The distance to the next band is the least at one k-point, among the states within 0.1 eV of the edge.", "Coordinates of k are in the reciprocal axes of the conventional cell.", "The remaining notes are on the crystal's structure and ground state.", "The gap in r²SCAN+rVV10 is typically 20 to 30% too narrow, by our tests."], "caution": "Some of these results are doubtful; see the notes after them.", "structure": {"origin_choice": 2, "cell": {"a": 8.622, "b": 14.912, "c": 29.794}, "sites": [["Zr", "16g", 0.125, 0.125, 0.0152], ["P", "32h", 0.1294, 0.317, 0.182], ["S", "16f", 0.125, 0.4011, 0.125], ["S", "32h", 0.0318, 0.2836, 0.4242], ["S", "32h", 0.0751, 0.0039, 0.9474], ["S", "32h", 0.0889, 0.3441, 0.732]], "relaxed_in": "r²SCAN+rVV10", "starting_structure": "a calculated one from the Materials Project"}, "values": {"electron_mass_mₑ": 2.7, "electron_masses_by_direction_mₑ": {"along c": 1.4, "along a": 4.8, "along b": 5.2}, "electron_density_of_states_mass_mₑ": 5.4, "effective_density_of_conduction_states_at_300_K_per_cm3": 3.1e+20, "conduction_bottom_at": "Γ", "distance_to_the_next_conduction_band_eV": 0.0, "hole_mass_mₑ": 2.3, "hole_masses_by_direction_mₑ": {"along c": 1.9, "along a": 2.2, "along b": 3.4}, "hole_density_of_states_mass_mₑ": 4.7, "effective_density_of_valence_states_at_300_K_per_cm3": 2.6e+20, "valence_top_at": "near k = (0.33, 0.33, 0.11)", "distance_to_the_next_valence_band_eV": 0.02}, "ground_state": {"method": "r²SCAN+rVV10", "program": "dft", "energy_above_hull_meV_per_atom": 0, "magnetic_order": "none"}, "notes_on_the_results": {"notes": ["HSE06 puts the conduction bottom near k = (0.08, 1, 1), so the electrons' masses may differ from these."]}, "run_times": {"this_property": ["r²SCAN+rVV10 single point with band energies, 7 runs (40 atoms, 15 k-points): from 11 s (bands at 2 k-points) to 2.3 min (bands at 320 k-points) on 16 vCPUs (AMD EPYC), summing to 8.3 min.", "BoltzTraP2, band interpolation and Boltzmann transport (40 atoms, 11 bands, 403 irreducible k-points): 13 s on 4 vCPUs (Intel Xeon).", "Together these used 2.2 vCPU-hours."]}}